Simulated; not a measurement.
{"formula": "YPS4", "space_group": "I4_1/acd", "property": "point defect", "of": {"defect": "Mg on Y's site", "site": ["Y", "8a", 0, 0.25, 0.375]}, "method": {"name": "DD-RSH-CAM supercell at one k-point, with the atoms held where r²SCAN left them after a search in PBEsol, and corrected for its size", "program": "VASP 6.6.1, with our DFT code for the band gap and the permittivities, and pydefect 0.10.1 for the correction", "known_error": "Four deep acceptors' levels were 0.4 to 1.2 eV deeper than measured."}, "notes": ["VASP then ran DD-RSH-CAM on four of the defect's structures and on the perfect cell, with the atoms held. Those are the states that were stable in r²SCAN or might become so, and the hybrid hasn't tested any other charge. The valence-band top is the perfect cell's highest level, moved by r²SCAN's step from its k-point to the true top, and the gap of 3.7 eV is DD-RSH-CAM's by our DFT code. DD-RSH-CAM's share of exact exchange falls from 100% at short range to 18% at long range, which is the inverse of the crystal's electronic permittivity, and is half way between at 0.4 Å.", "This Mg has no valence electron left to give once the defect's charge is −1, so at +1 the further holes are on the host's atoms. Only the nearest neighbours are listed, so longer bonds may be left out.", "The remaining notes are on the crystal's structure and ground state.", "The gap in r²SCAN is typically 20 to 30% too narrow, by our tests."], "caution": "Some of these results are doubtful; see the notes after them.", "values": {"host_band_gap_eV": 3.75, "stable_charges": [1, -1], "transition_levels": [{"charges": "+1/-1", "above_valence_band_eV": 1.02, "below_conduction_band_eV": 2.73}]}, "structure": {"origin_choice": 2, "cell": {"a": 10.74, "c": 19.095}, "sites": [["Y", "8a", 0, 0.25, 0.375], ["Y", "8b", 0, 0.25, 0.125], ["P", "16e", 0.0377, 0, 0.25], ["S", "32g", 0.0661, 0.0043, 0.8391], ["S", "32g", 0.0882, 0.1133, 0.0034]], "relaxed_in": "r²SCAN", "starting_structure": "a measured one from the Crystallography Open Database"}, "ground_state": {"method": "r²SCAN", "program": "our DFT code", "energy_above_hull_meV_per_atom": 0, "magnetic_order": "none"}, "notes_on_the_results": {"notes": ["Charges from +3 to −1 were calculated, in a supercell of 48 atoms whose images lie 10.7 Å apart. There, at one mean-value k-point, away from Γ, VASP relaxed 18 defect structures with PBEsol, and then, with r²SCAN, the best at each charge that the defect held. A relaxation stops, often at its first step in the second functional, once it is predicted to gain under 4 meV more in the first or 8 meV in the second, and that gain is counted. One that runs out of steps may have up to 50 meV left. The size correction (after Kumagai and Oba) uses a static permittivity of 10.3 to 11.8 by axis. Of two sites it is on the one that is lowest at a charge of −1, by 0.05 eV in PBEsol. Its other charges were started only there, and on another site its levels may differ.", "As the Fermi level rises through the gap, the defect's charge goes from +1 to −1. (+1/−1) lies 1.02 eV above the valence-band top and 2.73 eV below the conduction-band bottom. It takes more than one electron at once (negative U), and there the charge 0 lies 0.21 eV higher.", "Counting from the valence-band top, the study from r²SCAN's energies, in HSE06's gap of 3.2 eV, has (+1/0) unsettled at 0.54 eV; (0/−1) at 0.78 eV. That puts (0/−1) 2.43 eV below HSE06's conduction-band bottom. That study's energy at a charge of 0 isn't plain r²SCAN's, whose self-interaction tends to spread a carrier. The trapped hole's energy is taken from its orbital, as calculated in the same structure without that carrier.", "At a charge of −1, it has 6 S at 2.62 to 2.81 Å, where Y had 8 S at 2.82 to 3.01 Å (of which 2 S are now 3.63 to 3.78 Å away), and lies 0.5 Å off the site. At a charge of +1, it has 6 S at 2.49 to 3.02 Å, where Y had 8 S at 2.82 to 3.01 Å (of which 2 S are now 3.49 to 4.06 Å away), and lies 0.6 Å off the site, and 2 S atoms have moved 1.3 Å off their sites, and two S have formed a bond of 2.09 Å.", "With self-interaction taken out, the study in r²SCAN traps a hole 0.78 eV from the valence-band top, at a charge of 0. Methods can differ by half an eV or more on such a carrier, even on one structure.", "The remaining notes are on the crystal's structure and ground state.", "Only estimates put some other structures of this formula higher, so one may still be lower. They rest on stored DFT results in our DFT code's r²SCAN+rVV10, shifted by a fit to the scale of our DFT code's r²SCAN. Only the shift depends on structures that a learned potential relaxed."]}, "run_times": {"this_property": ["Our DFT code, r²SCAN DFPT permittivity and Born charges with their ground state (48 atoms, 16 k-points, further k-points of its own for the field's response): 47 s on 16 vCPUs (AMD EPYC).", "Our DFT code, RPA@r²SCAN dielectric matrix at one q-point with its ground state (48 atoms, 1 k-point, 4,594 empty bands, 100 eV screening cutoff): 8.4 min on 16 vCPUs (Intel Xeon).", "Our DFT code, DD-RSH-CAM single point (48 atoms, 2×2×2 k-mesh): 3.0 min on 32 vCPUs (Intel Xeon).", "Our DFT code, DD-RSH-CAM's screened stand-in single point with band energies (48 atoms, 2×2×2 k-mesh, bands at 2 k-points): 4.5 min on 32 vCPUs (Intel Xeon).", "Our DFT code, r²SCAN single point (48 atoms, 16 k-points): 24 s on 4 vCPUs (Intel Xeon).", "Our DFT code, HSE06 single point with band energies (48 atoms, 2×2×2 k-mesh, bands at 2 k-points): 3.5 min on 32 vCPUs (Intel Xeon).", "Our DFT code, r²SCAN single point with band energies (48 atoms, 16 k-points, bands at 4 k-points): 15 s on 16 vCPUs (Intel Xeon).", "Our DFT code, r²SCAN DFPT Γ-point phonons, permittivity and Born charges with their ground state (48 atoms, 16 k-points, further k-points of its own for the field's response): 2.5 min on 16 vCPUs (AMD EPYC).", "pydefect, finite-size charge corrections, 34 runs: 2 to 4 s each on 4 vCPUs (AMD EPYC), summing to 1.8 min.", "Its runs, timed or not, include those on the perfect crystal, and the semilocal search for the defect's structures."]}}